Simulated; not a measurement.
{"formula": "CdCr2O4", "space_group": "Fd-3m", "property": "the optical frequencies, with the atoms that move in each", "method": {"name": "lattice dynamics at Γ, starting from the crystal as relaxed in MS2", "program": "VASP 6.6.1", "run_in": "MS2", "as_run": ["VASP calculated the vibrations at Γ from displacements in MS2, for the relaxed crystal, in its magnetic order and averaged over that order's domains."], "in_general": "The harmonic frequencies at the zone centre of the primitive cell are calculated in the ground state's own method and magnetic order, for a metal or an insulator. They leave out the longitudinal shift, anharmonicity and the rest of the zone, so they can't show that a crystal is stable. Against 15 or more crystals' measurements, r²SCAN's and HSE06's highest frequency was typically 2 or 3% off, more if soft. Our DFT code gives the force constants, or VASP the forces on displaced atoms, from which our own scripts take them. The scripts impose the crystal's symmetry and the acoustic sum rule, and find the modes."}, "notes": ["VASP calculated the vibrations at Γ from displacements in MS2, for the relaxed crystal, in its magnetic order and averaged over that order's domains."], "values": {"lowest_optical_vibration_at_Γ_in_cm⁻¹": 129, "highest_vibration_at_Γ_without_the_longitudinal_shift_in_cm⁻¹": 680}, "structure": {"origin_choice": 2, "cell": {"a": 8.602}, "sites": [["Cd", "8a", 0.125, 0.125, 0.125], ["Cr", "16d", 0.5, 0.5, 0.5], ["O", "32e", 0.2684, 0.2684, 0.2684]], "relaxed_in": "MS2", "starting_structure": "a measured one from the Crystallography Open Database"}, "notes_on_the_results": {"notes": ["Optical vibrations at Γ in cm⁻¹, each with the element that has the largest share of its kinetic energy: 129 (×3, 97% Cd), 143 (×3, 51% Cd), 196 (×3, 74% Cr), 293 (×2, 97% Cr), 350 (×3, 81% Cr), 404 (×3, 100% O), 428 (×3, 74% O), 441 (97% Cr), 441 (×2, 100% O), 458 (×2, 97% O), 463 (×3, 66% O), 490 (×3, 98% O), 589 (×3, 99% O), 595 (×3, 83% O), 653 (97% O), 680 (100% O). In a polar crystal these are the transverse frequencies.", "Each element's frequency in cm⁻¹, if one of its atoms moved in every primitive cell, all in step, with the other atoms held, as a root mean square over sites and directions: Cd 158, Cr 331 and O 487. The root mean square of all the frequencies at Γ, with the three acoustic ones as zero, is 413 cm⁻¹."]}, "run_times": {"this_calculation": ["VASP, MS2 forces in one displaced cell for Γ phonons, 14 runs (28 atoms, 64 k-points, spin-polarised): 20 to 54 min each on 16 vCPUs, summing to 8.3 h."]}}